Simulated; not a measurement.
{"formula": "Ag6ThF12", "space_group": "R-3", "property": "electric field gradients and quadrupole couplings", "method": {"name": "r²SCAN", "program": "dft", "known_error": "In our tests on 74 crystals, none a known magnet or with a U, 83 quadrupole couplings lay typically 10% from the measured ones, but small ones can be far off, and in four salts with nearly degenerate d orbitals Fe's Mössbauer splittings were mostly 1.6 to 3 times too large."}, "notes": ["The gradients are for atoms at rest. Vzz is the tensor's principal value of largest size. A coupling is the size of eQVzz/h, for the isotope's tabulated quadrupole moment Q (Stone, IAEA, INDC(NDS)-0833, 2021). A site's number counts its element's sites in the structure's order.", "Spin–orbit coupling is left out, which can move the gradients at and beside Th. In our tests it moved some heavy elements' by next to nothing, and Bi's in Bi₂Se₃ by over half.", "We haven't compared a gradient at Th with measurement, so the known error doesn't cover it.", "The gradients are those of the magnetic state, whose order, uneven filling of the orbitals or slight distortion can give a site a gradient or an asymmetry that the structure's symmetry forbids. Where it makes a site's atoms differ, the largest is given. An NQR line leaves out the hyperfine field of that order, which would split it.", "The remaining notes are on the crystal's structure and ground state.", "Without a U, r²SCAN can turn an insulating oxide or halide with moments into a metal.", "r²SCAN can give a metal moments that are too large, or that the real one lacks, and can choose the wrong order."], "caution": "Some of these results are doubtful; see the notes after them.", "values": {"sites": {"Ag": {"Vzz_1e21_V_per_m2": 3.42, "asymmetry": 0.28}, "Th": {"Vzz_1e21_V_per_m2": 9.94, "asymmetry": 0.0, "Vzz_axis": "along c", "isotope": "229Th", "quadrupole_coupling_size_MHz": 747, "highest_NQR_line_MHz": 224}, "F1": {"Vzz_1e21_V_per_m2": 6.77, "asymmetry": 0.34}, "F2": {"Vzz_1e21_V_per_m2": 2.54, "asymmetry": 0.94}}}, "structure": {"cell": {"a": 10.424, "c": 9.749}, "sites": [["Ag", "18f", 0.0256, 0.2434, 0.6363], ["Th", "3a", 0, 0, 0], ["F", "18f", 0.0078, 0.2209, 0.3906], ["F", "18f", 0.0275, 0.1894, 0.8718]], "relaxed_in": "r²SCAN", "starting_structure": "a calculated one from the Alexandria database"}, "ground_state": {"method": "r²SCAN", "program": "dft", "energy_above_hull_meV_per_atom": 80, "magnetic_order": "ferromagnetic", "kind_of_order_is_decided_in_this_method": false}, "notes_on_the_results": {"notes": ["At Ag, F1 and F2, a coarser mesh of k-points may change the gradient by up to a quarter, or by 0.04 × 10²¹ V/m² where it is small.", "Where the asymmetry is near 1, Vzz's sign and axis say little.", "The remaining notes are on the crystal's structure and ground state.", "The magnetic order is undecided, since the lowest states are too close to rank with confidence.", "The ground state's Fermi level lies about 0.3 eV below a gap of about 1.7 eV, with 2 holes between them for every 19 atoms."]}, "run_times": {"this_property": ["r²SCAN single point with electric field gradients, 2 runs (19 atoms, spin-polarised): 87 s (320 k-points) and 1.8 min (686 k-points) on 16 vCPUs (Intel Xeon)."]}}